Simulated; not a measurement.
{"formula": "BaVOF4", "space_group": "Pca2_1", "property": "magnetic ground state among collinear orders", "method": {"name": "r²SCAN+U (U = 1 eV on V)", "program": "dft", "known_error": "On oxides and halides with a U in our tests, it told rightly whether a magnet has a net moment or is an antiferromagnet in 158 of 184, missed measured ordered moments by 0.3 μB on average, and gave an order to 10 of 11 that really have none. Its competing phases and elements may have used any of our builds. Put on one zero, their energies agreed within 0.13 meV per atom in nine of ten, but about one magnetic run in fifty ended in another state."}, "notes": ["The moments are spins alone, and a site's is that within a sphere whose radius is about 0.4 of its atom's shortest bond.", "In our tests on five chlorides and bromides, the gap in r²SCAN with a U was up to 1.5 eV too narrow. We have tested no fluoride, whose gap may be several eV too narrow.", "A U can give moments to a compound with one d electron that really has none, as it does the metal SrVO₃, and VO₂, whose ions really pair."], "caution": "Some of these results are doubtful; see the notes after them.", "values": {"magnetic_order": "ferromagnetic", "kind_of_order_is_decided_in_this_method": false, "net_moment_μB_per_formula_unit": 1.0, "magnetisation_T": 0.12, "site_moments_μB": {"V": 0.77, "O": -0.09}, "list_of_orders": [{"order": "parallel spins", "energy_meV_per_magnetic_atom": 0}, {"order": "spins opposed in none of the V–V pairs at 3.41 Å, none at 5.20 Å, none at 5.45 Å and all at 5.88 Å", "energy_meV_per_magnetic_atom": 0.0}, {"order": "spins opposed in none of the V–V pairs at 3.41 Å, all at 5.20 Å, none at 5.45 Å and none at 5.88 Å", "energy_meV_per_magnetic_atom": 0.1}, {"order": "spins opposed in none of the V–V pairs at 3.41 Å, all at 5.20 Å, none at 5.45 Å and all at 5.88 Å", "energy_meV_per_magnetic_atom": 0.1}, {"order": "spins opposed in all of the V–V pairs at 3.41 Å, none at 5.20 Å, none at 5.45 Å and none at 5.88 Å", "energy_meV_per_magnetic_atom": 25}]}, "structure": {"cell": {"a": 13.657, "b": 5.195, "c": 5.451}, "sites": [["Ba", "4a", 0.0951, 0.2382, 0], ["V", "4a", 0.1747, 0.7993, 0.4964], ["O", "4a", 0.2466, 0.9277, 0.2707], ["F", "4a", 0.0801, 0.6618, 0.2727], ["F", "4a", 0.0824, 0.684, 0.7476], ["F", "4a", 0.0865, 0.0901, 0.5058], ["F", "4a", 0.2326, 0.4775, 0.5287]], "relaxed_in": "r²SCAN+U (U = 1 eV on V)", "starting_structure": "a guess, made by putting other elements into another crystal's structure, and relaxing or resizing it with learned potentials"}, "ground_state": {"method": "r²SCAN+U", "program": "dft", "energy_above_hull_meV_per_atom": 0}, "notes_on_the_results": {"notes": ["By their coarse meshes of k-points, the list's energies can be several meV off.", "The magnetic order is undecided, since the lowest states are too close to rank with confidence. One of them has opposed spins and no net moment, and the values are for another.", "This is the lowest state found from 17 collinear starts. The list's distances and energies, per V, are from rougher runs with fewer k-points, on the structure relaxed from parallel spins. With the full k-points, and relaxed only where that promised a gain, the best other state lies within 0.1 meV per V of it. The list leaves out further states, from +12.7 up.", "The electrons with a U may settle in several states, and this is the lowest that a search found in this cell."]}}